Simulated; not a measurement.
{"formula": "PbSe", "space_group": "I4/mmm", "property": "effective masses", "method": {"name": "r²SCAN+rVV10 without spin–orbit coupling or phonons, as the bare bands' conductivity masses, averaged over each edge's carriers at 300 K", "program": "The DFT code and BoltzTraP2 26.3.1", "known_error": "Without spin–orbit coupling, masses in compounds of Tl, Pb, Bi, Po or At can be far off, and in our tests on two lead chalcogenides were about four times the measured ones or more."}, "notes": ["A carrier's mass is the harmonic mean over directions.", "The distance to the next band is the least at one k-point, among the states within 0.1 eV of the edge.", "Spin–orbit coupling on its heavy atoms can change the masses markedly.", "Coordinates of k are in the reciprocal axes of the conventional cell.", "The remaining notes are on the crystal's structure and ground state.", "With spin–orbit coupling a gap in r²SCAN+rVV10 is usually too narrow, so it needn't be nearer the real one than the gap without."], "caution": "The crystal's structure or ground state is in some doubt; see the notes after the results.", "values": {"electron_mass_mₑ": 0.28, "electron_masses_by_direction_mₑ": {"in the ab plane": 2.8, "along c": 0.1}, "electron_density_of_states_mass_mₑ": 1.2, "effective_density_of_conduction_states_at_300_K_per_cm3": 3.1e+19, "conduction_bottom_at": "zone-boundary point k = (0, 0, 1)", "distance_to_the_next_conduction_band_eV": 2.69, "hole_mass_mₑ": 0.25, "hole_masses_by_direction_mₑ": {"in the ab plane": 0.19, "along c": 0.61}, "hole_density_of_states_mass_mₑ": 0.74, "effective_density_of_valence_states_at_300_K_per_cm3": 1.6e+19, "valence_top_at": "near k = (0.42, 0, 0.95)", "distance_to_the_next_valence_band_eV": 0.8}, "measured": ["Measured on PbSe (Fm-3m): electron mass 0.3 m_e (density-of-states).", "Measured on PbSe (Fm-3m): electron mass 0.07 m_e (300 K).", "Measured on PbSe (Fm-3m): electron mass 0.3 m_e (average weighted mass).", "Measured on PbSe (NaCl type, Fm-3m): electron mass 0.3 m_e (300 K, density-of-states).", "Measured on PbSe (NaCl type, Fm-3m): electron mass 0.048 m_e (density-of-states, single valley).", "Measured on PbSe (Fm-3m): hole mass 0.34 m_e (weighted average).", "Measured on PbSe (halite, Fm-3m): hole mass 0.34 m_e.", "Measured on PbSe (Fm-3m): hole mass 0.34 m_e (300 K)."], "structure": {"cell": {"a": 4.348, "c": 13.076}, "sites": [["Pb", "4e", 0, 0, 0.1408], ["Se", "4e", 0, 0, 0.354]], "relaxed_in": "r²SCAN+rVV10", "starting_structure": "a calculated one from the Alexandria database"}, "ground_state": {"method": "r²SCAN+rVV10", "program": "dft", "energy_above_hull_meV_per_atom": 93, "magnetic_order": "none"}, "notes_on_the_results": {"notes": ["The remaining notes are on the crystal's structure and ground state.", "The crystal lies 93 meV per atom above another structure of this formula, a measured one (COD 9011360) in space group Fm-3m.", "Spin–orbit coupling narrows the gap in r²SCAN+rVV10 little, if at all. In our tests on such compounds of Pb, Bi or Po, that gap was typically 20 to 30% narrower than HSE06's, which may itself be too wide."]}, "run_times": {"this_property": ["r²SCAN+rVV10 single point with band energies, 5 runs (4 atoms, 200 k-points): from 7 s (bands at 1 k-point) to 13 s (bands at 217 k-points) on 4 vCPUs (AMD EPYC), summing to 51 s.", "r²SCAN+rVV10 single point with band energies, 2 runs (4 atoms, 200 k-points, bands at 320 k-points): 6 s each on 16 vCPUs (AMD EPYC).", "BoltzTraP2, band interpolation and Boltzmann transport (4 atoms, 2 bands, 725 irreducible k-points): 26 s on 4 vCPUs (AMD EPYC).", "Together these used 8.3 vCPU-minutes."]}}